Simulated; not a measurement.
{"formula": "KPb2InCl6", "space_group": "R3", "property": "effective masses", "method": {"name": "r²SCAN+rVV10 without spin–orbit coupling or phonons, as the bare bands' conductivity masses, averaged over each edge's carriers at 300 K", "program": "The DFT code and BoltzTraP2 26.3.1", "known_error": "Without spin–orbit coupling, masses in compounds of Tl, Pb, Bi, Po or At can be far off, and in our tests on two lead chalcogenides were about four times the measured ones or more."}, "notes": ["A carrier's mass is the harmonic mean over directions.", "The distance to the next band is the least at one k-point, among the states within 0.1 eV of the edge.", "Spin–orbit coupling on its heavy atoms can change the masses markedly.", "Coordinates of k are in the reciprocal axes of the conventional cell.", "The remaining notes are on the crystal's structure and ground state.", "Without spin–orbit coupling, the gap in r²SCAN+rVV10 of a halide of Tl or Pb is typically about 10% too narrow.", "With spin–orbit coupling a gap in r²SCAN+rVV10 is usually too narrow, so it needn't be nearer the real one than the gap without."], "caution": "The crystal's structure or ground state is in some doubt; see the notes after the results.", "values": {"electron_mass_mₑ": 2.1, "electron_masses_by_direction_mₑ": {"in the ab plane": 3.1, "along c": 1.3}, "electron_density_of_states_mass_mₑ": 6.9, "effective_density_of_conduction_states_at_300_K_per_cm3": 4.6e+20, "conduction_bottom_at": "zone-boundary point k = (0, 0, 1.5)", "distance_to_the_next_conduction_band_eV": 0.37, "hole_mass_mₑ": 2.6, "hole_masses_by_direction_mₑ": {"in the ab plane": 3.4, "along c": 1.8}, "hole_density_of_states_mass_mₑ": 2.5, "effective_density_of_valence_states_at_300_K_per_cm3": 1e+20, "valence_top_at": "zone-boundary point k = (0, 0, 1.5)", "distance_to_the_next_valence_band_eV": 0.78}, "structure": {"cell": {"a": 7.925, "c": 16.891}, "sites": [["K", "3a", 0, 0, 0], ["Pb", "3a", 0, 0, 0.244], ["Pb", "3a", 0, 0, 0.7349], ["In", "3a", 0, 0, 0.493], ["Cl", "9b", 0.0743, 0.395, 0.2913], ["Cl", "9b", 0.0875, 0.7138, 0.8058]], "relaxed_in": "r²SCAN+rVV10", "starting_structure": "a calculated one from the Alexandria database"}, "ground_state": {"method": "r²SCAN+rVV10", "program": "dft", "energy_above_hull_meV_per_atom": 65, "magnetic_order": "none"}, "notes_on_the_results": {"notes": ["The remaining notes are on the crystal's structure and ground state.", "The crystal's relaxation moved far from the starting structure."]}, "run_times": {"this_property": ["r²SCAN+rVV10 single point with band energies, 2 runs (10 atoms, 50 k-points): 9 s (bands at 30 k-points) and 11 s (bands at 35 k-points) on 4 vCPUs (AMD EPYC).", "r²SCAN+rVV10 single point with band energies, 4 runs (10 atoms, 50 k-points): from 11 s (bands at 210 k-points) to 61 s (bands at 320 k-points) on 16 vCPUs, summing to 2.4 min.", "BoltzTraP2, band interpolation and Boltzmann transport (10 atoms, 3 bands, 511 irreducible k-points): 12 s on 4 vCPUs (Intel Xeon).", "Together these used 41 vCPU-minutes."]}}